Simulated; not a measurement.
{"formula": "Ca3USc2P6", "space_group": "C2/m", "property": "band gap", "method": {"name": "HSE06, without phonons or spin–orbit coupling, but for the values that name the coupling", "program": "dft", "known_error": "In our three tests on gaps that end in an empty f level, HSE06 without spin–orbit coupling lay 0 to 1.1 eV above the measured optical gap."}, "notes": ["HSE06's band edges were sought on its k-mesh, at points where the ground state's bands lie at or near their edges, and where its own levels pointed to a narrower gap. So a place that symmetry doesn't fix is usually taken from those bands, and is only rough.", "The change that spin–orbit coupling makes to the gap is from HSE06 made self-consistent with it.", "Coordinates of k are in the reciprocal axes of the conventional cell."], "values": {"band_gap_eV": 1.43, "gap_type": "indirect", "valence_top_at": "near k = (0.34, 0.08, −0.24)", "conduction_bottom_at": "zone-boundary point k = (0, 1, 0)", "least_direct_gap_eV": 1.51, "least_direct_gap_at": "zone-boundary point k = (0.5, 0.5, −0.5)", "band_gap_with_spin_orbit_eV": 1.11, "least_direct_gap_with_spin_orbit_eV": 1.51}, "structure": {"cell": {"a": 6.801, "b": 11.773, "c": 6.976, "beta": 108.91}, "sites": [["Ca", "2a", 0, 0, 0], ["Ca", "4g", 0, 0.3317, 0], ["U", "2d", 0, 0.5, 0.5], ["Sc", "4h", 0, 0.1664, 0.5], ["P", "4i", 0.246, 0, 0.7204], ["P", "8j", 0.2378, 0.336, 0.7218]], "relaxed_in": "r²SCAN", "starting_structure": "a calculated one from the Alexandria database"}, "ground_state": {"method": "r²SCAN", "program": "dft", "energy_above_hull_meV_per_atom": 32, "band_gap_eV": 0.86, "band_gap_with_spin_orbit_eV": 0.68, "magnetic_order": "none"}, "run_times": {"this_property": ["HSE06 single point with band energies, 2 runs (12 atoms): 69 s (18 k-points, bands at 4 k-points) and 2.6 min (63 k-points, bands at 10 k-points) on 16 vCPUs.", "HSE06+SOC single point with band energies (12 atoms, 18 k-points, bands at 4 k-points): 6.6 min on 16 vCPUs (Intel Xeon).", "Together these used 2.8 vCPU-hours."]}}